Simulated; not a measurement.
{"material": "amorphous SiO₂/largely crystalline HfO₂ with an oxide layer of W", "family": "dipole layers between amorphous silica and largely crystalline hafnia", "design": {"dopant": "W", "codopant": null, "share": 50}, "added_cations_1e14_per_cm2": {"W": 7.26}, "method": "Learned potentials made this structure. NEP89 quenched the two films, and PET-MAD relaxed them, and then, with every mass set to 25 u, melted the middle of the stack at 5000 K, held it at 3200 K for 4.5 ps, cooled it to 1400 K in 9 ps and then to 100 K, and relaxed it. r²SCAN at 500 eV (PAW, Γ point, dipole correction) then relaxed it for up to 12 steps, towards 0.12 eV/Å. Atoms tagged 0 stayed where the potentials put them, and those tagged 2 moved as one body. The undoped stacks' and crystalline oxides' values were calculated beforehand in the DFT code, with the same PAW files. A threshold shift is the vacuum step of a blank, which is the same stack with a layer of HfO₂, less this stack's.", "check_against_measurements": "This method missed its check: for six elements, differences between mean shifts were 0.32 V off, where 0.25 was allowed and predicting no change gives 0.44. That supports a large change's direction, and not its size. The other quantities are unchecked. No measured shift was compared for W.", "limits": "There is no silicon channel, gate metal or fixed charge, and the layer was put at the interface by hand. The potentials have no explicit long-range electrostatics. PET-MAD's energies favour large dipoles more than r²SCAN's do, so it probably exaggerates differences between layers. The slab's free faces can set its gap. The melt's height is fixed by an assumed volume for each oxide, which the added thickness mostly repeats.", "note": "This is one small glass. Its step scatters from glass to glass by 0.6 to 1.2 V, depending on the layer, so only the mean of many is a prediction. A state's shares are as the DFT code divides it among the atoms, and another division would give other shares.", "zero_of_the_shifts": "The blank only adds HfO₂ to HfO₂, which should shift nothing, yet its vacuum step lies 0.26 ± 0.05 V from that of the stack with no layer, for an unknown cause. So the zero of these shifts is unsure by about that much, and those from the blank were mostly more negative than the measured ones. This layer's mean shift is negative from the blank and positive from the stack with no layer, so the calculation doesn't show which way it moves a threshold.", "threshold_shift_of_all_cells_V": {"mean": -0.239, "standard_error": 0.08, "cells": 127, "mean_from_the_stack_with_no_layer": 0.022}, "r2SCAN": {"vacuum_step_hafnia_less_silica_eV": -2.147, "slab_gap_eV": 2.953, "highest_filled_state_shares": {"Si": 0.0, "O": 0.97, "Hf": 0.0, "W": 0.02}, "lowest_empty_state_shares": {"Si": 0.01, "O": 0.4, "Hf": 0.01, "W": 0.58}, "threshold_shift_V": 0.454, "largest_force_left_eV_per_angstrom": 0.186, "dopants": {"W": {"effective_coordination_number": 4.24, "oxygen_bond_angstrom": 1.816, "share_of_its_oxygens_on_Si": 0.2, "share_of_its_oxygens_on_Hf": 0.33}}, "Si_O_Si_bridges": 45, "oxygens_on_one_Si": 6, "O_O_bonds": 0}, "structure_from_the_learned_potentials": {"cell_angstrom": [10.5, 10.5, 31.0], "elements": "Si O O O O O Si O O O O O Si Si O Si O O O Si O O O Si O Si Si Si O O Si Si O Si Si Si O O O Si Si O Si O O Si O O O O O Si O Si O O O O Si O Si O Si O O O O O O O O O O O O O O O Hf Hf O O O O O Hf Hf Hf Hf O O O O O O O Hf O Hf Hf O Hf O Hf Hf O O O O O Hf O O O O O O Hf O O O Hf O O Hf Hf O Hf O O Hf O Hf Hf O Hf O O O O O O Hf Hf W O W W O O O W O O O O O O O W O O O W W O W O O O O O O O O O", "tags": "11011111001111111000010010000111011000100000100000101010101000101110011111122212122121211121221121222221222111211212211212111112221221221112221111111111111111111111111111111111", "positions_angstrom": [[9.666, 2.579, 11.61], [3.42, 5.777, 12.481], [5.498, 1.942, 7.89], [5.371, 7.587, 11.931], [0.236, 2.084, 12.708], [3.53, 7.8, 10.137], [2.436, 6.778, 9.512], [9.98, 6.874, 17.108], [8.62, 5.064, 6.791], [3.021, 6.167, 8.097], [3.104, 1.288, 12.459], [7.079, 4.486, 11.307], [4.89, 8.517, 10.681], [6.729, 3.09, 12.104], [8.968, 6.469, 11.933], [5.31, 4.524, 14.548], [7.991, 1.48, 14.927], [2.45, 4.68, 5.888], [6.457, 4.384, 8.119], [3.416, 8.642, 6.352], [3.221, 0.674, 7.53], [8.281, 5.796, 9.377], [1.993, 8.897, 7.148], [6.089, 3.212, 7.068], [5.881, 8.142, 16.123], [8.752, 9.887, 7.413], [2.376, 6.126, 6.582], [6.188, 8.374, 7.902], [5.011, 3.895, 6.065], [3.672, 1.582, 9.959], [1.993, 5.16, 12.042], [4.293, 1.108, 11.371], [9.232, 0.253, 6.113], [8.483, 5.264, 10.912], [10.029, 6.731, 13.182], [0.744, 7.982, 7.674], [3.233, 3.182, 7.883], [9.786, 8.64, 7.585], [1.077, 7.62, 9.206], [7.53, 5.58, 7.906], [8.826, 3.444, 6.692], [0.48, 1.343, 7.731], [0.002, 1.269, 6.171], [3.533, 9.895, 5.321], [1.92, 5.604, 10.486], [3.462, 3.5, 6.284], [7.404, 2.807, 6.22], [4.726, 8.61, 7.285], [8.807, 0.345, 8.732], [3.287, 2.171, 5.377], [6.06, 3.595, 13.485], [3.953, 1.818, 8.432], [2.185, 3.582, 12.165], [2.821, 0.724, 5.924], [1.917, 2.43, 14.591], [9.991, 2.781, 5.764], [5.617, 2.033, 11.552], [9.069, 2.975, 8.234], [4.422, 6.887, 13.041], [6.768, 6.92, 7.484], [9.789, 1.638, 8.791], [0.836, 6.633, 6.744], [1.84, 2.206, 12.968], [7.237, 9.408, 7.239], [4.656, 10.028, 11.23], [10.198, 1.765, 10.314], [8.147, 2.275, 12.12], [3.229, 7.18, 5.67], [1.272, 0.677, 5.41], [9.654, 4.135, 11.116], [0.729, 5.605, 12.968], [6.021, 8.524, 9.514], [1.63, 6.749, 20.863], [9.466, 5.413, 21.903], [8.934, 1.727, 22.025], [10.134, 5.339, 25.63], [2.077, 5.345, 25.669], [7.645, 3.597, 23.861], [2.527, 2.043, 20.386], [0.929, 0.089, 25.25], [6.248, 1.916, 21.394], [10.171, 3.588, 23.672], [2.078, 8.838, 25.669], [1.411, 0.003, 13.84], [4.878, 5.351, 25.611], [10.19, 0.113, 21.572], [3.509, 8.843, 24.134], [10.08, 3.379, 21.431], [2.819, 5.317, 20.111], [6.306, 8.933, 21.72], [4.88, 1.85, 25.612], [3.944, 7.078, 19.974], [10.171, 7.091, 23.673], [4.92, 7.095, 23.652], [1.02, 9.169, 21.156], [6.335, 5.324, 21.68], [8.762, 5.346, 24.157], [10.131, 0.316, 16.756], [8.761, 1.846, 24.156], [0.929, 7.091, 25.251], [7.647, 7.098, 23.861], [6.17, 0.099, 25.244], [4.878, 8.848, 25.608], [2.761, 8.736, 20.106], [0.93, 3.59, 25.251], [2.391, 0.091, 23.851], [4.919, 3.594, 23.656], [6.384, 2.986, 18.634], [3.778, 8.772, 21.952], [3.792, 5.33, 21.99], [6.171, 3.598, 25.244], [8.134, 3.652, 20.688], [6.632, 7.162, 20.022], [7.318, 5.348, 25.674], [3.931, 3.533, 20.044], [2.393, 3.594, 23.854], [10.134, 8.847, 25.628], [7.707, 8.898, 20.127], [1.472, 1.265, 18.713], [2.08, 1.84, 25.669], [3.78, 1.938, 22.06], [6.171, 7.098, 25.241], [9.208, 7.264, 20.064], [9.058, 0.012, 19.918], [5.221, 7.147, 21.535], [7.948, 5.648, 20.398], [8.375, 1.57, 17.767], [3.51, 1.843, 24.137], [7.321, 1.85, 25.679], [7.643, 0.1, 23.862], [5.205, 3.608, 21.628], [7.318, 8.85, 25.675], [3.509, 5.346, 24.136], [5.157, 0.139, 21.451], [2.39, 7.094, 23.849], [8.761, 8.849, 24.155], [8.991, 8.896, 22.025], [3.333, 9.638, 15.521], [6.5, 0.041, 19.804], [4.918, 0.096, 23.655], [10.138, 1.84, 25.625], [10.169, 0.087, 23.67], [10.448, 7.341, 21.589], [7.743, 1.775, 19.828], [7.97, 0.392, 16.23], [1.47, 5.425, 15.829], [8.343, 7.514, 16.356], [10.447, 1.717, 17.838], [5.353, 6.104, 14.126], [3.473, 0.197, 20.265], [3.717, 4.242, 14.779], [4.313, 8.66, 16.68], [8.328, 9.173, 15.443], [1.516, 8.277, 18.436], [1.082, 8.284, 15.711], [6.29, 0.176, 16.618], [5.118, 5.375, 18.33], [1.744, 5.654, 18.367], [9.227, 6.839, 14.578], [2.235, 3.79, 15.811], [7.302, 6.091, 16.371], [3.059, 3.37, 17.248], [3.388, 8.07, 13.528], [6.44, 4.508, 17.677], [1.315, 6.971, 17.237], [1.392, 3.924, 20.596], [1.835, 8.895, 14.201], [7.979, 5.079, 18.489], [3.243, 7.183, 16.671], [9.815, 2.488, 19.469], [5.953, 4.014, 15.951], [7.996, 8.356, 17.909], [0.98, 1.664, 21.595], [4.136, 9.15, 18.38], [0.478, 3.028, 16.766], [0.532, 8.084, 13.106]]}, "structure_after_r2SCAN": {"cell_angstrom": [10.5, 10.5, 31.0], "elements": "Si O O O O O Si O O O O O Si Si O Si O O O Si O O O Si O Si Si Si O O Si Si O Si Si Si O O O Si Si O Si O O Si O O O O O Si O Si O O O O Si O Si O Si O O O O O O O O O O O O O O O Hf Hf O O O O O Hf Hf Hf Hf O O O O O O O Hf O Hf Hf O Hf O Hf Hf O O O O O Hf O O O O O O Hf O O O Hf O O Hf Hf O Hf O O Hf O Hf Hf O Hf O O O O O O Hf Hf W O W W O O O W O O O O O O O W O O O W W O W O O O O O O O O O", "tags": "11011111001111111000010010000111011000100000100000101010101000101110011111122212122121211121221121222221222111211212211212111112221221221112221111111111111111111111111111111111", "positions_angstrom": [[9.833, 2.581, 11.581], [3.524, 5.831, 12.627], [5.498, 1.942, 7.89], [5.451, 7.572, 11.897], [0.47, 2.194, 12.655], [3.564, 7.86, 10.123], [2.486, 6.81, 9.509], [10.434, 6.664, 17.204], [8.62, 5.064, 6.791], [3.021, 6.167, 8.097], [3.232, 1.2, 12.453], [7.213, 4.433, 11.259], [4.953, 8.513, 10.67], [6.908, 3.052, 12.084], [9.117, 6.385, 11.945], [5.691, 4.583, 14.544], [8.861, 1.499, 14.946], [2.45, 4.68, 5.888], [6.457, 4.384, 8.119], [3.416, 8.642, 6.352], [3.221, 0.674, 7.53], [8.326, 5.803, 9.36], [1.993, 8.897, 7.148], [6.089, 3.212, 7.068], [5.856, 8.676, 15.645], [8.752, 9.887, 7.413], [2.376, 6.126, 6.582], [6.188, 8.374, 7.902], [5.011, 3.895, 6.065], [3.767, 1.58, 9.972], [2.194, 5.139, 12.055], [4.428, 1.094, 11.361], [9.232, 0.253, 6.113], [8.601, 5.232, 10.866], [10.241, 6.599, 13.137], [0.744, 7.982, 7.674], [3.233, 3.182, 7.883], [9.786, 8.64, 7.585], [1.096, 7.603, 9.207], [7.53, 5.58, 7.906], [8.826, 3.444, 6.692], [0.48, 1.343, 7.731], [0.002, 1.269, 6.171], [3.533, 9.895, 5.321], [2.081, 5.637, 10.53], [3.462, 3.5, 6.284], [7.404, 2.807, 6.22], [4.726, 8.61, 7.285], [8.807, 0.345, 8.732], [3.287, 2.171, 5.377], [6.364, 3.586, 13.501], [3.953, 1.818, 8.432], [2.523, 3.576, 12.112], [2.821, 0.724, 5.924], [2.241, 2.416, 14.539], [9.991, 2.781, 5.764], [5.748, 2.025, 11.575], [9.069, 2.975, 8.234], [4.573, 6.939, 13.095], [6.768, 6.92, 7.484], [9.789, 1.638, 8.791], [0.836, 6.633, 6.744], [2.07, 2.248, 12.927], [7.237, 9.408, 7.239], [4.794, 10.025, 11.221], [10.282, 1.719, 10.294], [8.329, 2.253, 12.122], [3.229, 7.18, 5.67], [1.272, 0.677, 5.41], [9.783, 4.11, 11.016], [0.871, 5.423, 12.96], [6.075, 8.508, 9.507], [2.402, 6.832, 20.776], [10.22, 5.52, 21.837], [9.697, 1.837, 21.939], [10.935, 5.452, 25.552], [2.878, 5.458, 25.592], [8.446, 3.71, 23.784], [3.281, 2.1, 20.328], [1.73, 0.202, 25.172], [7.023, 2.046, 21.334], [10.972, 3.702, 23.595], [2.879, 8.951, 25.592], [1.321, -0.08, 13.814], [5.679, 5.464, 25.534], [10.977, 0.23, 21.49], [4.31, 8.957, 24.057], [10.874, 3.495, 21.348], [3.622, 5.404, 19.987], [7.078, 9.035, 21.639], [5.681, 1.963, 25.535], [4.69, 7.236, 19.884], [10.972, 7.204, 23.596], [5.72, 7.209, 23.575], [1.78, 9.263, 21.094], [7.1, 5.424, 21.577], [9.563, 5.46, 24.08], [10.702, 0.055, 16.895], [9.562, 1.96, 24.079], [1.73, 7.204, 25.174], [8.448, 7.212, 23.784], [6.97, 0.212, 25.167], [5.679, 8.961, 25.531], [3.472, 8.846, 19.997], [1.731, 3.703, 25.174], [3.192, 0.204, 23.774], [5.719, 3.707, 23.579], [7.017, 3.091, 18.562], [4.542, 8.886, 21.871], [4.567, 5.442, 21.892], [6.972, 3.711, 25.167], [8.926, 3.79, 20.526], [7.381, 7.284, 19.939], [8.119, 5.462, 25.596], [4.671, 3.584, 20.001], [3.194, 3.707, 23.777], [10.935, 8.96, 25.551], [8.486, 9.001, 19.998], [2.134, 1.025, 18.854], [2.881, 1.953, 25.592], [4.549, 2.034, 21.993], [6.972, 7.211, 25.164], [9.966, 7.353, 19.991], [9.883, 0.103, 19.792], [5.971, 7.277, 21.446], [8.69, 5.762, 20.31], [9.07, 1.598, 17.768], [4.311, 1.956, 24.06], [8.122, 1.963, 25.602], [8.444, 0.213, 23.785], [5.952, 3.71, 21.556], [8.119, 8.963, 25.598], [4.31, 5.459, 24.059], [5.942, 0.239, 21.388], [3.191, 7.207, 23.772], [9.562, 8.962, 24.078], [9.78, 9.022, 21.942], [3.202, 9.845, 15.523], [7.289, 0.161, 19.756], [5.718, 0.21, 23.578], [10.939, 1.954, 25.548], [10.97, 0.2, 23.593], [11.223, 7.438, 21.503], [8.499, 1.887, 19.781], [8.632, 0.405, 16.224], [1.889, 5.222, 15.911], [8.966, 7.593, 16.325], [11.101, 1.443, 17.961], [5.586, 6.146, 14.103], [4.294, 0.282, 20.204], [4.179, 4.122, 14.893], [4.364, 8.824, 16.448], [8.787, 9.166, 15.352], [2.023, 8.23, 18.377], [1.198, 8.138, 15.659], [6.953, 0.468, 16.56], [5.504, 5.374, 18.374], [2.331, 5.631, 18.376], [9.559, 6.721, 14.606], [2.69, 3.624, 15.889], [7.534, 6.627, 16.444], [3.556, 3.214, 17.326], [3.585, 8.15, 13.625], [6.903, 4.628, 17.674], [1.77, 6.88, 17.246], [2.176, 4.004, 20.531], [1.903, 8.868, 14.173], [8.44, 5.269, 18.37], [3.558, 7.165, 16.442], [10.586, 2.497, 19.48], [6.575, 4.291, 15.891], [8.741, 8.61, 17.856], [1.77, 1.78, 21.597], [4.511, 9.288, 18.167], [1.094, 2.718, 16.834], [0.739, 7.939, 13.018]]}, "run_times": ["melt and quench of 2 cells with the learned potential PET-MAD, 64 runs (176 atoms): 2,266 to 5,828 s each on 4 vCPUs (AMD EPYC, Intel Xeon).", "r²SCAN relaxation, 126 runs (176 atoms): 113 to 816 s each on 16 vCPUs (AMD EPYC, Intel Xeon).", "HSE06 single point, 4 runs (176 atoms): 574 to 992 s each on 16 vCPUs (AMD EPYC, Intel Xeon).", "r²SCAN relaxation (176 atoms): 554 s on 16 vCPUs (AMD EPYC)."]}